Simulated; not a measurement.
{"formula": "Tl2MnF4", "space_group": "I4/mmm", "property": "magnetocrystalline anisotropy and orbital moments", "method": {"name": "r²SCAN with spin–orbit coupling, in the projected form, by second variation", "program": "dft", "known_error": "On insulators with first-row d³ or high-spin d⁵ ions in our tests, it missed the measured anisotropy by up to 0.35 meV per magnetic atom. On eight of those in the DFT code, second variation missed by up to 0.13 meV, which was half of that crystal's measured value, and gave the wrong sign for one with a tiny anisotropy. r²SCAN has no unique form for spins that can tilt. On 60 random magnets with small cells, in the DFT code but with older PAW data and coarser k-meshes, the spin–orbit part in its multicollinear form, which we trust less, differed from the projected form's by a median of 21%, and had the other sign for 6. In the projected form, second variation came within 10% of self-consistent runs for 56 of the 58 of those that had both."}, "notes": ["In the calculated order, spins are opposed in all of the Mn–Mn pairs at 4.21 Å and in none at 5.95 Å. The real crystal's pattern can be another.", "With so heavy an element, second variation can be a third off a self-consistent result.", "The anisotropy is for 0 K, and includes the dipolar energy.", "An element's sites are numbered as they come in the structure.", "The remaining notes are on the crystal's structure and ground state.", "In our tests on five chlorides and bromides, the gap in r²SCAN with a U was up to 1.5 eV too narrow. We have tested no fluoride, whose gap may be several eV too narrow.", "With spin–orbit coupling a gap in r²SCAN+U is usually too narrow, so it needn't be nearer the real one than the gap without.", "r²SCAN+U can choose the wrong magnetic order, or give one to a crystal that really has none."], "structure": {"cell": {"a": 4.211, "c": 13.863}, "sites": [["Tl", "4e", 0, 0, 0.35], ["Mn", "2a", 0, 0, 0], ["F", "4c", 0, 0.5, 0], ["F", "4e", 0, 0, 0.1521]], "relaxed_in": "r²SCAN+U (U = 1.7 eV on Mn)", "starting_structure": "a guess, made by putting other elements into another crystal's structure, and relaxing or resizing it with learned potentials"}, "values": {"anisotropy_constant_MJ_per_m3": 0.11, "anisotropy_energy_meV_per_magnetic_atom": 0.085, "easy_axis": "c", "hard_axis": "[110]", "direction_is_clear_of_the_known_error": false}, "ground_state": {"method": "r²SCAN+U", "program": "dft", "energy_above_hull_meV_per_atom": 18, "magnetic_order": "antiferromagnetic"}, "notes_on_the_results": {"notes": ["Spin–orbit coupling is added to the collinear state by second variation. In r²SCAN the spin moments within atomic spheres are Mn ±4.21, F2 ±0.03 μB. This calculation leaves out the U, so its moments and gap differ from the ground state's. Without spin–orbit coupling, and on a rough k-mesh, the gap is about 2.1 eV.", "The easiest direction comes out as c. Spins along [1 −1 0] cost 0.085 meV per magnetic atom more, and along [110], the hardest, 0.096. The barrier between the first two is K = 0.111 MJ/m³. In our tests on insulators semilocal functionals have missed by as much as this K, so which direction is easiest is in some doubt. The order has less symmetry than the crystal, and this is for the domain whose spins are reversed by the shortest step along [1 −1 1] and kept by that along [111].", "In meV per magnetic atom, the energy along [1 −1 0] less that along c is made of +0.047 from spin–orbit coupling in second variation and +0.038 from the dipolar fields between the atoms (without a sample's shape). Half the change in each element's spin–orbit energy is Tl +0.024, Mn +0.028, F −0.003. That splits what two elements cause together equally between them, and would add up to the first part if second order were exact.", "Orbital moments projected on orthogonalised (Löwdin) atomic orbitals are all under 0.002 μB.", "The dipolar part is summed over the spin density of the run without spin–orbit coupling. It leaves out each atom's field on itself, taking an atom to be all the points that lie nearest to it.", "In its projected form, r²SCAN sees the spin density only along the direction that is being tested, so a tilt of the spins away from that direction has no exchange field.", "The finest k-mesh has 288 points, with a smearing of 0.05 eV. The directions are compared by their free energies at that smearing. The PAW data and the cutoff, of 627 eV, are the defaults of the DFT code."]}, "run_times": {"this_property": ["r²SCAN single point (14 atoms, 36 k-points, spin-polarised): 19 s on 4 vCPUs (Intel Xeon).", "NumPy and SciPy, dipolar sum over the spin density: 12 s on 4 vCPUs (Intel Xeon).", "r²SCAN single point with force-theorem magnetic anisotropy, continued from the converged state, 2 runs (14 atoms, 36 k-points, spin-polarised): 53 s and 2.4 min (288-point k-mesh for the non-self-consistent bands) on 4 vCPUs (Intel Xeon).", "Together these used 15 vCPU-minutes."]}}